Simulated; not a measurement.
{"formula": "SnTe2", "space_group": "P6_3mc", "property": "optical response and colour of a metal", "method": {"name": "r²SCAN+rVV10", "program": "dft", "known_error": "In our tests on 21 metals, its reflectance near 633 nm missed the measured one by 4 percentage points in the median, but by 19 to 28 in copper, TiN and AuAl₂, and in an earlier test by 38 in VN."}, "notes": ["The spectrum is that of independent particles, without local fields or spin–orbit coupling. The free electrons' damping isn't calculated, but taken as 0.1 eV. The transitions between bands are smeared by 0.1 eV, and their lifetimes, which would smooth peaks and dips, are left out.", "A reflectance is a flat surface's at normal incidence, and the colour is that of its mirror reflection in daylight. They and ε are means over polarisations. The film is free-standing and has that mean ε, and the sunlight is AM1.5G. The sphere is far smaller than the wavelength, and a value for a range is a mean over photon energy. The dip is the lowest clear local minimum from 390 to 750 nm, and its place is only rough.", "Local fields would change ε most for light polarised perpendicular to its layers.", "The lowest plasmon is taken as the first energy at which ε₁ rises through zero with an ε₂ under 2, or under 5 if that zero is sharp. The strongest peak of energy loss can lie far higher. Over 8 eV ε₁ often grazes zero, so the plasmon can be many eV wide, and another zero could have counted. Its energy hasn't been tested against measurement."], "values": {"unscreened_plasma_energy_of_free_electrons_eV": 2.23, "least_unscreened_plasma_energy_over_polarisations_eV": 2.09, "polarisation_of_plasmon_and_onset": "along c", "lowest_plasmon_eV": 15.78, "interband_onset_eV": null, "reflectance_percent": {"450 nm": 38, "550 nm": 43, "633 nm": 46, "650 nm": 49}, "permittivity_at_633_nm": {"ε1": -0.02, "ε2": 11}, "dip_in_reflectance": {"wavelength_nm": 420, "reflectance_percent": 37}, "interband_ε2": {"0.5 eV": 14, "0.75 eV": 23, "1 eV": 24, "1.25 eV": 30, "1.5 eV": 25, "2 eV": 10, "3 eV": 12, "5 eV": 9.6}, "plasmonic_quality_−ε1/ε2_at_633_nm": 0.0, "colour_CIELAB": {"L*": 71, "a*": -1, "b*": 5, "C*": 5}, "sunlight_absorbed_by_an_opaque_piece_percent": 52, "daylight_through_a_10_nm_film_percent": 41, "width_of_hyperbolic_range_eV": 0.0, "absorption_of_a_small_sphere_in_water_um2_per_um3": {"400 to 700 nm": 15, "700 to 1350 nm": 4.5}, "mean_interband_ε2_from_800_to_2500_nm": 25}, "structure": {"cell": {"a": 4.155, "c": 12.711}, "sites": [["Sn", "2b", "1/3", "2/3", 0], ["Te", "2a", 0, 0, 0.1384], ["Te", "2b", "1/3", "2/3", 0.3633]], "relaxed_in": "r²SCAN+rVV10", "starting_structure": "a calculated one from the Open Quantum Materials Database"}, "ground_state": {"method": "r²SCAN+rVV10", "program": "dft", "energy_above_hull_meV_per_atom": 43, "magnetic_order": "none"}, "notes_on_the_results": {"notes": ["The free electrons' plasma energy is 2.23 eV (2.1 across c and 2.5 along c). The plasmon is given for light polarised along c, where the crystal conducts best. That polarisation's ε₁ first rises through zero at 0.33 eV, but with an ε₂ of 28 that is too damped to count as a plasmon. The lowest zero that is sharp, or has little loss, is the plasmon at 15.78 eV.", "Up to 8 eV, the mean ε₂ of the transitions between bands has local peaks of 31 at 1.3 eV and 21 at 3.9 eV. For light polarised along c, the ε₂ of the transitions between bands is already over 1 at 0.3 eV, the lowest energy that is looked at, so no onset is given. A clear window, in which it stays under 1 just above the plasmon, is looked for only where the plasmon lies under 5 eV.", "At 633 nm, by axis, ε is 3.8 + 10i across c and −7.8 + 13i along c. Depending on the polarisation, it reflects 38% across c and 62% along c, a contrast of 24 points.", "Between 0.5 and 5 eV, a small sphere of it in water absorbs with its most prominent peak at 2.52 eV, where its cross-section for each volume is 19 μm² per μm³ and ε is −1.9 + 6.5i for the polarisation that absorbs most. By 5 eV that cross-section has risen further, to 54. The sphere's plasmon needs ε₁ near −3.5 and a small ε₂.", "From 1.36 eV to 2.62 eV, ε₁ is negative for one polarisation and positive for another, and that is the widest of several such stretches. But to count as hyperbolic it has to be larger in size than ε₂ in both, and no such range is 0.05 eV wide. Within that stretch it comes nearest at 2.01 eV, where ε is 4.9 + 9.1i across c and −6.2 + 12i along c."]}, "run_times": {"this_property": ["r²SCAN+rVV10 single point with independent-particle optics (6 atoms, 484 k-points, 99 bands, k·p interpolation between the k-points): 1.8 min on 4 vCPUs (Intel Xeon)."]}}